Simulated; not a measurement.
{"formula": "Ni2MnSe4", "space_group": "C2/m", "property": "Bader charges", "method": {"name": "r²SCAN, with Bader's analysis of the density", "program": "our DFT code", "known_error": "In our tests on over 100 crystals, our DFT code's and VASP's mean charges of an element differed by 0.01 e in the median, and by about 0.3 e at most, in perchlorates, where our DFT code's match a calculation with all the electrons."}, "notes": ["Sites are numbered by element in the order of the structure's list, and are given only where an element's atoms differ by 0.05 e or more.", "A Bader charge is not an oxidation state: in a salt it's usually smaller, and in an alloy it also counts how the atoms share the space.", "Our own script averages the atoms' charges, and gives any maximum of the density on a bond between two like atoms of a non-metal or metalloid to those atoms.", "Electrons between the atoms, as in an electride, count as an atom's unless the density has a maximum there.", "The remaining notes are on the crystal's structure and ground state.", "Without a U, r²SCAN can turn an insulating sulfide or selenide with moments into a metal, as r²SCAN did GaV₄S₈ in our tests, though most such metals had no gap in HSE06 either.", "r²SCAN can give a metal moments that are too large, or that the real one lacks, and can choose the wrong order."], "caution": "The crystal's structure or ground state is in some doubt; see the notes after the results.", "structure": {"cell": {"a": 12.872, "b": 3.608, "c": 6.269, "beta": 118.52}, "sites": [["Ni", "4i", 0.258, 0, 0.2767], ["Mn", "2a", 0, 0, 0], ["Se", "4i", 0.129, 0, 0.462], ["Se", "4i", 0.3624, 0, 0.0269]], "relaxed_in": "r²SCAN", "starting_structure": "a calculated one from the Alexandria database"}, "values": {"mean_charges_e": {"Ni": 0.57, "Mn": 1.12, "Se": -0.57}, "charges_of_unlike_sites_e": {"Se1": -0.48, "Se2": -0.65}, "mean_basin_volumes_Å3": {"Ni": 10.9, "Mn": 11.0, "Se": 23.8}}, "ground_state": {"method": "r²SCAN", "program": "our DFT code", "energy_above_hull_meV_per_atom": 57, "magnetic_order": "antiferromagnetic", "kind_of_order_is_decided_in_this_method": false}, "notes_on_the_results": {"notes": ["The remaining notes are on the crystal's structure and ground state.", "The magnetic order is undecided, since the lowest states are too close to rank with confidence."]}, "run_times": {"this_property": ["Our DFT code, r²SCAN single point with Bader charges (14 atoms, 384 k-points, spin-polarised): 64 s on 16 vCPUs (AMD EPYC)."]}}